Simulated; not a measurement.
{"formula": "Cs2Te2", "space_group": "Pbam", "property": "electronic permittivity and Born charges", "method": {"name": "HSE06 perturbation theory, with the ions held, on the structure from r²SCAN+rVV10", "program": "our DFT code", "known_error": "In our tests of HSE06 on 19 crystals without moments, the electronic permittivity was typically 2% from the measured one, and at worst 35% too low."}, "notes": ["The indices and the reflectance, at normal incidence, hold well below the gap and above the vibrations, and the polarisability is by Clausius and Mossotti's relation. A single permittivity is a mean over directions, and the single index and the reflectance follow from the mean electronic permittivity. The principal indices are listed lowest first, and the birefringence is their spread.", "Tensors have x along a and y in the plane of a and b, and a Born tensor is that of the atom at its site's listed position, with a row for each direction of the field.", "The structure's stability wasn't tested in HSE06.", "The values leave out spin–orbit coupling.", "The remaining notes are on the crystal's structure and ground state.", "The gap in r²SCAN+rVV10 is typically 20 to 30% too narrow, by our tests."], "caution": "Some of these results are doubtful; see the notes after them.", "values": {"electronic_permittivity": 4.77, "refractive_index": 2.18, "principal_refractive_indices": [2.033, 2.163, 2.347], "birefringence": 0.314, "reflectance_below_the_gap": 0.138, "electronic_polarisability_Å3_per_formula_unit": 23.3, "electronic_permittivity_tensor": [[4.68, 0, 0], [0, 5.51, 0], [0, 0, 4.13]], "born_charges_e": [{"site": "Cs", "mean": 1.29, "tensor": [[1.26, -0.28, 0], [-0.1, 1.24, 0], [0, 0, 1.37]]}, {"site": "Te", "mean": -1.29, "tensor": [[-1.26, -0.35, 0], [-0.41, -1.24, 0], [0, 0, -1.37]]}]}, "structure": {"cell": {"a": 6.075, "b": 11.538, "c": 4.993}, "sites": [["Cs", "4g", 0.1645, 0.1379, 0], ["Te", "4h", 0.1374, 0.4024, 0.5]], "relaxed_in": "r²SCAN+rVV10", "starting_structure": "a calculated one from the Materials Project"}, "ground_state": {"method": "r²SCAN+rVV10", "program": "our DFT code", "energy_above_hull_meV_per_atom": 0, "magnetic_order": "none"}, "notes_on_the_results": {"notes": ["Where the gap without exact exchange is narrow or closed, as it is here, HSE06's electronic permittivity can be far off.", "The remaining notes are on the crystal's structure and ground state.", "Only estimates put some other structures of this formula higher, so one may still be lower. They rest on stored DFT results in our DFT code's r²SCAN and VASP's r²SCAN, shifted by a fit to the scale of our DFT code's r²SCAN+rVV10. Only the shift depends on structures that a learned potential relaxed."]}, "run_times": {"this_property": ["Our DFT code, HSE06 single point (8 atoms, 24 k-points): 14 s on 16 vCPUs (AMD EPYC).", "Our DFT code, HSE06 DFPT permittivity and Born charges with their ground state (8 atoms, 24 k-points, 96-point k-mesh for the field's response in a reduced basis, 320-point k-mesh for the sum of the electric susceptibility, 6-point k-mesh for the exact exchange in that response): 45 min on 32 vCPUs (Intel Xeon).", "Together these used 24 vCPU-hours."]}}